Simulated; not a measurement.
{"material": "amorphous Nb₀.₉Al₀.₁O₂.₄ on Ge", "family": "amorphous insulators on silicon, germanium and other cubic channels", "design": {"channel": "Ge", "host": "Nb", "guest": "Al", "share": 0.1, "nitrogen": 0}, "what": "one periodic stack of amorphous Nb₀.₉Al₀.₁O₂.₄ and Ge(001), with two interfaces", "formula": "Al4Nb34Ge88O107", "method": "A stack is periodic, with two abrupt interfaces on Ge(001), and has no native oxide, interlayer, hydrogen or fixed charge. The insulator has just enough extra anions to take the electrons of the faces' cut bonds. The insulator was melted and quenched between the faces by the learned potential PET-MAD, with every mass set to 25 u, under restraints that keep the channel whole, its back bonds free of anions, the anions apart and the film unpolarised. Then r²SCAN relaxed it for up to about eight steps at one k-point, with the channel's inner planes held, and lined up the two sides by the potentials at their atoms. The insulator's edges are medians over 6 cells of the glass alone, which PET-MAD quenched and r²SCAN relaxed. They are from PBE0 with 1/ε∞ of exact exchange, in one snapshot of PET-MAD's zero-point and 300 K vibrations. The channel's edges are HSE06's at r²SCAN's lattice, with the valence edge raised as spin–orbit coupling raises r²SCAN's. The code is our DFT code, but for the channel's lattice and spin–orbit shift and the glass's ε∞, which are VASP's.", "check_against_measurements": {"summary": "This method failed its check, against internal photoemission from one group on 12 channels and photoemission from seven groups on silicon. Between channels, a change in the insulator's conduction edge over the channel's valence edge was 0.68 eV off (root mean square), where 0.5 was allowed and predicting no change gives 0.70. A change of insulator was 0.69 eV off for electrons, against 0.64, and 0.87 for holes, against 0.92. Without silica, both were about twice as far off as predicting no change. Against internal photoemission, the conduction edges of insulators other than silica lay 0.5 eV too low on silicon, on average, and 0.5 eV too high on germanium. Barriers for holes were 0.7 eV too high on average, and Al₂O₃'s and HfO₂'s on silicon 0.9 to 2.3 eV too high. Nine of the alloy channels weren't compared, SiGe among them. The channel's gap, which the barrier for electrons subtracts, is unchecked, as are the density, the permittivity and the bonds.", "properties": {}}, "caveats": ["The potential feels no long-range field, and it sets where the ions near the interface end up, and so the interface's dipole. Melting eight pairs again in r²SCAN moved their mean barriers by up to 0.7 eV, and the standard errors leave that out.", "A stack has a gap if r²SCAN gives it over 0.3 eV at its one k-point. The others are averaged in, and the mean is unsound if they are the majority.", "By our own rule, a cell is partly crystallised if its cations' strongest Bragg peak is over half a perfect crystal's. Glassy ones have 0.15 to 0.4 of it, and some lie between.", "The hybrid's gaps of these glasses can miss those of real films by about 2 eV either way. Silica's is 9.9 eV against a measured 8.9 (Afanas'ev and Stesmans, 2000)."], "this_stack": {"electron_barrier_ev": 0.673, "hole_barrier_ev": 4.06, "r2scan_gap_at_one_k_point_ev": 0.061}, "mean_of_all_stacks": {"electron_barrier_ev": 1.015, "hole_barrier_ev": 3.721, "percent_with_a_gap": 70.0}, "partly_crystallised": false, "strongest_bragg_peak_of_the_cations": 0.221, "mean_atom_of_the_channel_faces": {"bonds_to_insulator_anions": 2.125, "bonds_to_insulator_cations": 0.0, "bonds_along_the_face": 0.0, "share_with_under_four_bonds": 0.0}, "largest_force_left_ev_angstrom": 0.605, "quench_ps": 14.4, "structure_from_learned_potential": {"lattice_angstrom": [[11.361, 0.0, 0.0], [0.0, 11.361, 0.0], [0.0, 0.0, 38.92]], "sites_fractional": [["Ge", 0.0332, 0.0208, 0.3693], ["Ge", 0.2335, 0.237, 0.3665], ["Ge", 0.9843, 0.5018, 0.3615], ["Ge", 0.2731, 0.7873, 0.3699], ["Ge", 0.4888, 0.9861, 0.366], ["Ge", 0.7895, 0.2857, 0.3693], ["Ge", 0.5236, 0.5353, 0.368], ["Ge", 0.7407, 0.7267, 0.3621], ["Ge", 0.1273, 0.3794, 0.3299], ["Ge", 0.3752, 0.1258, 0.3301], ["Ge", 0.133, 0.8847, 0.3287], ["Ge", 0.3768, 0.6364, 0.3318], ["Ge", 0.6288, 0.3791, 0.3331], ["Ge", 0.8837, 0.1295, 0.3329], ["Ge", 0.627, 0.8752, 0.3296], ["Ge", 0.871, 0.6233, 0.3228], ["Ge", 0.0032, 0.252, 0.2932], ["Ge", 0.2548, 0.0045, 0.2915], ["Ge", 0.0048, 0.7552, 0.2925], ["Ge", 0.2536, 0.5053, 0.2944], ["Ge", 0.503, 0.253, 0.2949], ["Ge", 0.7545, 0.0046, 0.2949], ["Ge", 0.5015, 0.7535, 0.2926], ["Ge", 0.7447, 0.4951, 0.291], ["Ge", 0.125, 0.125, 0.2554], ["Ge", 0.375, 0.375, 0.2554], ["Ge", 0.125, 0.625, 0.2554], ["Ge", 0.375, 0.875, 0.2554], ["Ge", 0.625, 0.125, 0.2554], ["Ge", 0.875, 0.375, 0.2554], ["Ge", 0.625, 0.625, 0.2554], ["Ge", 0.875, 0.875, 0.2554], ["Ge", 0.0, 0.0, 0.2189], ["Ge", 0.25, 0.25, 0.2189], ["Ge", 0.0, 0.5, 0.2189], ["Ge", 0.25, 0.75, 0.2189], ["Ge", 0.5, 0.0, 0.2189], ["Ge", 0.75, 0.25, 0.2189], ["Ge", 0.5, 0.5, 0.2189], ["Ge", 0.75, 0.75, 0.2189], ["Ge", 0.125, 0.375, 0.1824], ["Ge", 0.375, 0.125, 0.1824], ["Ge", 0.125, 0.875, 0.1824], ["Ge", 0.375, 0.625, 0.1824], ["Ge", 0.625, 0.375, 0.1824], ["Ge", 0.875, 0.125, 0.1824], ["Ge", 0.625, 0.875, 0.1824], ["Ge", 0.875, 0.625, 0.1824], ["Ge", 0.0, 0.25, 0.1459], ["Ge", 0.25, 0.0, 0.1459], ["Ge", 0.0, 0.75, 0.1459], ["Ge", 0.25, 0.5, 0.1459], ["Ge", 0.5, 0.25, 0.1459], ["Ge", 0.75, 0.0, 0.1459], ["Ge", 0.5, 0.75, 0.1459], ["Ge", 0.75, 0.5, 0.1459], ["Ge", 0.125, 0.125, 0.1095], ["Ge", 0.375, 0.375, 0.1095], ["Ge", 0.125, 0.625, 0.1095], ["Ge", 0.375, 0.875, 0.1095], ["Ge", 0.625, 0.125, 0.1095], ["Ge", 0.875, 0.375, 0.1095], ["Ge", 0.625, 0.625, 0.1095], ["Ge", 0.875, 0.875, 0.1095], ["Ge", 0.0066, 0.9958, 0.0732], ["Ge", 0.2569, 0.2427, 0.0749], ["Ge", 0.9987, 0.5042, 0.072], ["Ge", 0.2527, 0.7485, 0.0729], ["Ge", 0.5032, 0.9997, 0.0724], ["Ge", 0.7514, 0.2473, 0.0743], ["Ge", 0.4979, 0.5052, 0.073], ["Ge", 0.7538, 0.7455, 0.0719], ["Ge", 0.1383, 0.3725, 0.0418], ["Ge", 0.3716, 0.1193, 0.037], ["Ge", 0.1311, 0.8712, 0.0361], ["Ge", 0.3795, 0.6317, 0.0349], ["Ge", 0.6245, 0.3758, 0.0406], ["Ge", 0.8796, 0.1207, 0.0395], ["Ge", 0.6341, 0.8781, 0.0367], ["Ge", 0.8693, 0.6213, 0.0322], ["Ge", 0.999, 0.2607, 0.0084], ["Ge", 0.2712, 0.9759, 0.9986], ["Ge", 0.0016, 0.7593, 0.9978], ["Ge", 0.2287, 0.518, 0.0042], ["Ge", 0.4868, 0.2627, 0.0066], ["Ge", 0.7919, 0.9726, 0.0023], ["Ge", 0.4903, 0.7795, 0.0], ["Ge", 0.7762, 0.435, 0.9985], ["O", 0.2527, 0.422, 0.8607], ["O", 0.9673, 0.722, 0.4543], ["O", 0.449, 0.2831, 0.8757], ["O", 0.3063, 0.3942, 0.5425], ["O", 0.3333, 0.9427, 0.8319], ["O", 0.3844, 0.8875, 0.3867], ["Nb", 0.9861, 0.366, 0.7801], ["Nb", 0.0134, 0.0814, 0.7869], ["Nb", 0.3394, 0.658, 0.7134], ["O", 0.1016, 0.6076, 0.9902], ["O", 0.5052, 0.7225, 0.7082], ["O", 0.5476, 0.8325, 0.8081], ["O", 0.7494, 0.9872, 0.444], ["Nb", 0.9963, 0.7575, 0.4131], ["O", 0.7464, 0.2793, 0.987], ["O", 0.5365, 0.856, 0.8873], ["O", 0.9435, 0.9431, 0.6646], ["Nb", 0.3653, 0.8751, 0.8758], ["O", 0.9457, 0.5989, 0.9094], ["Al", 0.343, 0.3839, 0.9461], ["O", 0.5675, 0.7362, 0.9624], ["O", 0.4027, 0.038, 0.888], ["Nb", 0.3707, 0.8022, 0.7961], ["O", 0.1312, 0.3485, 0.7537], ["O", 0.0303, 0.0152, 0.9111], ["Nb", 0.1282, 0.3188, 0.8504], ["O", 0.243, 0.4973, 0.9583], ["O", 0.9809, 0.8211, 0.8855], ["O", 0.1274, 0.8863, 0.4749], ["O", 0.5428, 0.1693, 0.9741], ["O", 0.4478, 0.5055, 0.4062], ["O", 0.2078, 0.8128, 0.7851], ["O", 0.6512, 0.2761, 0.8604], ["O", 0.033, 0.2047, 0.9662], ["O", 0.3947, 0.9571, 0.7698], ["O", 0.8394, 0.0416, 0.7933], ["Nb", 0.5962, 0.7333, 0.9143], ["O", 0.4574, 0.5004, 0.5934], ["Nb", 0.3384, 0.0921, 0.7895], ["O", 0.8246, 0.2714, 0.9236], ["O", 0.9324, 0.2012, 0.7574], ["O", 0.1283, 0.2106, 0.8874], ["Nb", 0.3785, 0.3932, 0.4376], ["O", 0.8882, 0.3998, 0.3821], ["Nb", 0.8196, 0.2913, 0.8548], ["O", 0.0822, 0.3458, 0.5027], ["O", 0.0382, 0.6071, 0.3903], ["O", 0.3368, 0.254, 0.4665], ["O", 0.8401, 0.7678, 0.3938], ["O", 0.6385, 0.031, 0.7715], ["Nb", 0.2976, 0.3835, 0.7519], ["O", 0.3662, 0.9197, 0.486], ["O", 0.2447, 0.1519, 0.5144], ["O", 0.4097, 0.4652, 0.9128], ["O", 0.2007, 0.7744, 0.4109], ["O", 0.263, 0.5151, 0.7222], ["Nb", 0.2489, 0.8949, 0.4497], ["O", 0.0022, 0.9434, 0.7486], ["O", 0.5347, 0.3634, 0.8001], ["Nb", 0.0808, 0.7938, 0.7518], ["Nb", 0.366, 0.0882, 0.4869], ["O", 0.0325, 0.4301, 0.9392], ["Nb", 0.0938, 0.5847, 0.9376], ["O", 0.6, 0.3434, 0.9299], ["O", 0.7516, 0.2273, 0.4087], ["O", 0.7536, 0.7927, 0.6962], ["Nb", 0.6886, 0.1877, 0.9499], ["O", 0.5164, 0.124, 0.4602], ["O", 0.8037, 0.895, 0.8478], ["Nb", 0.8752, 0.4271, 0.9191], ["Nb", 0.5771, 0.4122, 0.8892], ["O", 0.6929, 0.5432, 0.7901], ["Nb", 0.3486, 0.582, 0.8789], ["Nb", 0.6826, 0.9206, 0.8074], ["O", 0.2025, 0.0178, 0.9589], ["O", 0.2531, 0.2387, 0.8241], ["O", 0.9001, 0.877, 0.9864], ["O", 0.8313, 0.326, 0.8095], ["Al", 0.0838, 0.8695, 0.9174], ["O", 0.9639, 0.3615, 0.8732], ["O", 0.9262, 0.3992, 0.007], ["Nb", 0.833, 0.6368, 0.7948], ["O", 0.618, 0.6081, 0.6508], ["Nb", 0.5702, 0.2623, 0.4954], ["Nb", 0.6143, 0.4243, 0.7614], ["Nb", 0.1387, 0.1504, 0.9338], ["O", 0.2697, 0.0533, 0.4431], ["O", 0.7879, 0.4924, 0.9557], ["Nb", 0.3978, 0.3377, 0.8297], ["O", 0.4701, 0.4313, 0.7386], ["O", 0.3562, 0.6239, 0.665], ["O", 0.4518, 0.1647, 0.8209], ["O", 0.0628, 0.4355, 0.8166], ["O", 0.6243, 0.03, 0.8413], ["O", 0.6365, 0.6323, 0.3824], ["O", 0.5646, 0.3766, 0.5326], ["O", 0.9932, 0.7019, 0.7807], ["O", 0.351, 0.2193, 0.7573], ["O", 0.7108, 0.2081, 0.481], ["O", 0.0176, 0.9324, 0.4055], ["O", 0.7593, 0.4421, 0.8809], ["O", 0.1914, 0.6, 0.8994], ["O", 0.4006, 0.7047, 0.9061], ["O", 0.1759, 0.0683, 0.7794], ["Al", 0.4457, 0.4226, 0.5556], ["O", 0.6925, 0.2813, 0.7484], ["O", 0.6263, 0.1138, 0.9082], ["O", 0.5289, 0.3697, 0.4591], ["O", 0.2196, 0.7612, 0.719], ["O", 0.3796, 0.8749, 0.9834], ["O", 0.2648, 0.2511, 0.941], ["O", 0.9884, 0.7583, 0.712], ["O", 0.5722, 0.0602, 0.396], ["O", 0.7552, 0.754, 0.9075], ["O", 0.4056, 0.3763, 0.987], ["O", 0.3019, 0.3107, 0.4004], ["O", 0.6794, 0.5406, 0.7233], ["Nb", 0.5318, 0.1224, 0.8699], ["O", 0.3147, 0.4426, 0.7942], ["O", 0.4781, 0.1533, 0.5213], ["Nb", 0.4668, 0.6203, 0.6268], ["O", 0.3524, 0.7203, 0.8426], ["O", 0.0308, 0.2169, 0.8157], ["Nb", 0.6482, 0.6655, 0.695], ["O", 0.5979, 0.5806, 0.8982], ["O", 0.4611, 0.4907, 0.8505], ["O", 0.0619, 0.7624, 0.9506], ["O", 0.1288, 0.1362, 0.3834], ["O", 0.283, 0.4633, 0.4688], ["O", 0.7534, 0.0427, 0.9635], ["Nb", 0.7634, 0.1272, 0.7548], ["Al", 0.8764, 0.7063, 0.8829], ["O", 0.0312, 0.9865, 0.8294], ["O", 0.3909, 0.6857, 0.7634], ["O", 0.7983, 0.0414, 0.717], ["O", 0.8588, 0.1311, 0.8657], ["Nb", 0.891, 0.8938, 0.7025], ["O", 0.9054, 0.4971, 0.7666], ["O", 0.2269, 0.867, 0.9], ["Nb", 0.9288, 0.9798, 0.8654], ["Nb", 0.2299, 0.3231, 0.5038], ["Nb", 0.6685, 0.11, 0.4358], ["O", 0.4618, 0.7547, 0.608], ["O", 0.8548, 0.6447, 0.8414], ["O", 0.7684, 0.7843, 0.7849]]}, "structure_after_r2scan": {"lattice_angstrom": [[11.361, 0.0, 0.0], [0.0, 11.361, 0.0], [0.0, 0.0, 38.92]], "sites_fractional": [["Ge", 0.039, 0.0112, 0.367], ["Ge", 0.2311, 0.2381, 0.361], ["Ge", 0.9784, 0.5008, 0.3631], ["Ge", 0.2871, 0.7846, 0.363], ["Ge", 0.4877, 0.9972, 0.3594], ["Ge", 0.787, 0.2769, 0.3692], ["Ge", 0.5318, 0.5337, 0.3673], ["Ge", 0.742, 0.7341, 0.3608], ["Ge", 0.1223, 0.3845, 0.3289], ["Ge", 0.3714, 0.1294, 0.3253], ["Ge", 0.1346, 0.8777, 0.3265], ["Ge", 0.3864, 0.6299, 0.3296], ["Ge", 0.6313, 0.3754, 0.3332], ["Ge", 0.8833, 0.1231, 0.3334], ["Ge", 0.6288, 0.878, 0.328], ["Ge", 0.8699, 0.6233, 0.3233], ["Ge", 0.0004, 0.2507, 0.2933], ["Ge", 0.2518, 0.0022, 0.2896], ["Ge", 0.0029, 0.7521, 0.2916], ["Ge", 0.2533, 0.5048, 0.2932], ["Ge", 0.5044, 0.2557, 0.293], ["Ge", 0.7556, 0.0053, 0.2934], ["Ge", 0.5044, 0.7538, 0.2914], ["Ge", 0.7447, 0.4941, 0.291], ["Ge", 0.125, 0.125, 0.2554], ["Ge", 0.375, 0.375, 0.2554], ["Ge", 0.125, 0.625, 0.2554], ["Ge", 0.375, 0.875, 0.2554], ["Ge", 0.625, 0.125, 0.2554], ["Ge", 0.875, 0.375, 0.2554], ["Ge", 0.625, 0.625, 0.2554], ["Ge", 0.875, 0.875, 0.2554], ["Ge", 0.0, 0.0, 0.2189], ["Ge", 0.25, 0.25, 0.2189], ["Ge", 0.0, 0.5, 0.2189], ["Ge", 0.25, 0.75, 0.2189], ["Ge", 0.5, 0.0, 0.2189], ["Ge", 0.75, 0.25, 0.2189], ["Ge", 0.5, 0.5, 0.2189], ["Ge", 0.75, 0.75, 0.2189], ["Ge", 0.125, 0.375, 0.1824], ["Ge", 0.375, 0.125, 0.1824], ["Ge", 0.125, 0.875, 0.1824], ["Ge", 0.375, 0.625, 0.1824], ["Ge", 0.625, 0.375, 0.1824], ["Ge", 0.875, 0.125, 0.1824], ["Ge", 0.625, 0.875, 0.1824], ["Ge", 0.875, 0.625, 0.1824], ["Ge", 0.0, 0.25, 0.1459], ["Ge", 0.25, 0.0, 0.1459], ["Ge", 0.0, 0.75, 0.1459], ["Ge", 0.25, 0.5, 0.1459], ["Ge", 0.5, 0.25, 0.1459], ["Ge", 0.75, 0.0, 0.1459], ["Ge", 0.5, 0.75, 0.1459], ["Ge", 0.75, 0.5, 0.1459], ["Ge", 0.125, 0.125, 0.1095], ["Ge", 0.375, 0.375, 0.1095], ["Ge", 0.125, 0.625, 0.1095], ["Ge", 0.375, 0.875, 0.1095], ["Ge", 0.625, 0.125, 0.1095], ["Ge", 0.875, 0.375, 0.1095], ["Ge", 0.625, 0.625, 0.1095], ["Ge", 0.875, 0.875, 0.1095], ["Ge", 0.0049, 0.9963, 0.073], ["Ge", 0.2546, 0.2441, 0.0747], ["Ge", 0.9968, 0.5046, 0.0717], ["Ge", 0.2516, 0.7487, 0.0724], ["Ge", 0.5013, 0.9998, 0.0721], ["Ge", 0.7494, 0.2479, 0.074], ["Ge", 0.4976, 0.5038, 0.0725], ["Ge", 0.7516, 0.7461, 0.0714], ["Ge", 0.1326, 0.3697, 0.0405], ["Ge", 0.3663, 0.1174, 0.0363], ["Ge", 0.1258, 0.8688, 0.0351], ["Ge", 0.3757, 0.6286, 0.0335], ["Ge", 0.6201, 0.3717, 0.0388], ["Ge", 0.8747, 0.1187, 0.0385], ["Ge", 0.629, 0.8765, 0.0352], ["Ge", 0.8659, 0.6201, 0.0313], ["Ge", 0.9927, 0.2582, 0.0071], ["Ge", 0.2655, 0.9728, 0.998], ["Ge", 0.9927, 0.7589, 0.9972], ["Ge", 0.2229, 0.5142, 0.0035], ["Ge", 0.4805, 0.2585, 0.0055], ["Ge", 0.7861, 0.972, 0.0008], ["Ge", 0.4832, 0.7782, 0.9987], ["Ge", 0.7723, 0.4424, 0.9995], ["O", 0.2375, 0.4154, 0.8585], ["O", 0.8925, 0.6835, 0.4523], ["O", 0.4356, 0.2757, 0.8737], ["O", 0.2897, 0.3771, 0.5368], ["O", 0.3188, 0.9373, 0.8283], ["O", 0.3845, 0.8979, 0.3787], ["Nb", 0.9683, 0.3567, 0.779], ["Nb", 0.0001, 0.0718, 0.7854], ["Nb", 0.3252, 0.6389, 0.7109], ["O", 0.0961, 0.6034, 0.9889], ["O", 0.4921, 0.7041, 0.7066], ["O", 0.5345, 0.8252, 0.8051], ["O", 0.7184, 0.9691, 0.4328], ["Nb", 0.9722, 0.7418, 0.4202], ["O", 0.7409, 0.2792, 0.9835], ["O", 0.5229, 0.8518, 0.8837], ["O", 0.9261, 0.9314, 0.6622], ["Nb", 0.3508, 0.868, 0.8733], ["O", 0.9328, 0.5901, 0.9074], ["Al", 0.3315, 0.3756, 0.9452], ["O", 0.5546, 0.7348, 0.9594], ["O", 0.3872, 0.0314, 0.8845], ["Nb", 0.3592, 0.7923, 0.7937], ["O", 0.1143, 0.3344, 0.7519], ["O", 0.0184, 0.0064, 0.9092], ["Nb", 0.1153, 0.3086, 0.8491], ["O", 0.2316, 0.4886, 0.9573], ["O", 0.9669, 0.812, 0.8836], ["O", 0.0811, 0.8147, 0.4579], ["O", 0.5358, 0.1663, 0.9723], ["O", 0.4592, 0.4985, 0.4057], ["O", 0.1951, 0.8061, 0.7812], ["O", 0.6381, 0.2729, 0.8584], ["O", 0.0245, 0.197, 0.9648], ["O", 0.3817, 0.9486, 0.7667], ["O", 0.8247, 0.0303, 0.7903], ["Nb", 0.5802, 0.7294, 0.9117], ["O", 0.4358, 0.4705, 0.5924], ["Nb", 0.3252, 0.0783, 0.7887], ["O", 0.8108, 0.2665, 0.9183], ["O", 0.9173, 0.1905, 0.7558], ["O", 0.1154, 0.202, 0.8858], ["Nb", 0.3733, 0.3861, 0.4337], ["O", 0.8832, 0.3936, 0.3814], ["Nb", 0.8079, 0.2846, 0.8553], ["O", 0.0665, 0.3472, 0.4941], ["O", 0.0251, 0.6034, 0.3946], ["O", 0.3052, 0.2434, 0.4564], ["O", 0.848, 0.7919, 0.3888], ["O", 0.6246, 0.0203, 0.7685], ["Nb", 0.278, 0.3655, 0.7496], ["O", 0.3121, 0.9049, 0.4752], ["O", 0.2127, 0.1417, 0.5042], ["O", 0.3947, 0.4576, 0.9112], ["O", 0.2354, 0.7554, 0.4051], ["O", 0.2501, 0.4952, 0.7185], ["Nb", 0.2065, 0.8822, 0.4373], ["O", 0.9889, 0.9341, 0.7465], ["O", 0.5186, 0.3559, 0.7978], ["Nb", 0.0672, 0.7838, 0.7495], ["Nb", 0.3288, 0.0764, 0.4749], ["O", 0.0191, 0.4223, 0.9371], ["Nb", 0.0841, 0.5768, 0.9375], ["O", 0.5871, 0.3397, 0.9278], ["O", 0.7442, 0.2198, 0.4087], ["O", 0.7391, 0.7797, 0.6933], ["Nb", 0.6822, 0.1853, 0.9493], ["O", 0.4871, 0.1005, 0.4546], ["O", 0.7892, 0.8888, 0.8456], ["Nb", 0.8609, 0.4258, 0.9193], ["Nb", 0.5656, 0.4069, 0.8874], ["O", 0.6763, 0.539, 0.7869], ["Nb", 0.3365, 0.5737, 0.8782], ["Nb", 0.6696, 0.9154, 0.8056], ["O", 0.1949, 0.01, 0.9575], ["O", 0.2393, 0.229, 0.8227], ["O", 0.8927, 0.8754, 0.9841], ["O", 0.8199, 0.3172, 0.8093], ["Al", 0.0699, 0.8607, 0.9157], ["O", 0.9522, 0.3574, 0.8704], ["O", 0.9217, 0.3946, 0.0014], ["Nb", 0.8171, 0.6299, 0.7927], ["O", 0.5987, 0.5987, 0.6477], ["Nb", 0.5465, 0.2347, 0.4951], ["Nb", 0.5998, 0.4161, 0.7588], ["Nb", 0.1292, 0.1408, 0.9329], ["O", 0.2305, 0.045, 0.4333], ["O", 0.7719, 0.4901, 0.9546], ["Nb", 0.384, 0.3302, 0.8275], ["O", 0.4571, 0.4257, 0.7368], ["O", 0.3418, 0.6115, 0.6625], ["O", 0.4387, 0.158, 0.8187], ["O", 0.0494, 0.4262, 0.8141], ["O", 0.6106, 0.0257, 0.8384], ["O", 0.64, 0.6368, 0.3811], ["O", 0.546, 0.347, 0.5323], ["O", 0.9783, 0.6913, 0.7778], ["O", 0.3371, 0.2067, 0.7557], ["O", 0.6846, 0.1687, 0.4807], ["O", 0.0472, 0.9206, 0.4037], ["O", 0.7471, 0.4402, 0.8796], ["O", 0.1803, 0.5933, 0.8988], ["O", 0.3856, 0.7042, 0.9035], ["O", 0.1619, 0.0589, 0.7769], ["Al", 0.4251, 0.3975, 0.5536], ["O", 0.677, 0.2714, 0.7461], ["O", 0.6122, 0.109, 0.9064], ["O", 0.5135, 0.3399, 0.4577], ["O", 0.2043, 0.7404, 0.7165], ["O", 0.3752, 0.8758, 0.9817], ["O", 0.254, 0.2435, 0.9389], ["O", 0.9762, 0.7511, 0.709], ["O", 0.5562, 0.0879, 0.3889], ["O", 0.739, 0.7451, 0.9038], ["O", 0.3991, 0.3704, 0.9851], ["O", 0.3032, 0.3193, 0.3928], ["O", 0.6684, 0.5249, 0.7194], ["Nb", 0.5197, 0.1169, 0.8687], ["O", 0.2982, 0.4297, 0.7911], ["O", 0.4362, 0.1363, 0.515], ["Nb", 0.4476, 0.5975, 0.6232], ["O", 0.3386, 0.7158, 0.8397], ["O", 0.0189, 0.2065, 0.8138], ["Nb", 0.6346, 0.6515, 0.692], ["O", 0.5768, 0.5772, 0.8943], ["O", 0.4454, 0.4821, 0.848], ["O", 0.0487, 0.755, 0.9489], ["O", 0.1219, 0.1404, 0.3762], ["O", 0.279, 0.4575, 0.4648], ["O", 0.7479, 0.0393, 0.9611], ["Nb", 0.7491, 0.1185, 0.7522], ["Al", 0.8635, 0.6961, 0.881], ["O", 0.0141, 0.9763, 0.8272], ["O", 0.3745, 0.6751, 0.7615], ["O", 0.7849, 0.0338, 0.7145], ["O", 0.8479, 0.1226, 0.8631], ["Nb", 0.8749, 0.8831, 0.7004], ["O", 0.8895, 0.4877, 0.7648], ["O", 0.2105, 0.8605, 0.8962], ["Nb", 0.9148, 0.9706, 0.8643], ["Nb", 0.2124, 0.3153, 0.4965], ["Nb", 0.6484, 0.1016, 0.432], ["O", 0.4383, 0.7242, 0.6004], ["O", 0.8404, 0.6382, 0.839], ["O", 0.7552, 0.7777, 0.7824]]}, "definitions": "The barrier for holes is the channel's valence edge less the insulator's, and that for electrons is the insulator's conduction edge less the channel's. By our own rule, the glass's valence edge passes over one filled level for every 20 anions, which in oxides usually puts it 0.2 to 0.7 eV under the highest, and with nitrogen can put it further. Its conduction edge passes over up to as many empty levels that are spread over fewer than ten atoms.", "run_times": ["r²SCAN and HSE06 on the channel's crystal in our DFT code (8 atoms): 44 s on 16 vCPUs (Intel Xeon).", "melt, quench and vibrations of the glass with PET-MAD, 6 runs (102 atoms): 1,402 to 2,180 s each on 4 vCPUs (AMD EPYC).", "r²SCAN relaxation of the glass in our DFT code, 6 runs (102 atoms): 174 to 1,583 s each on 16 vCPUs (AMD EPYC, Intel Xeon).", "levels of the glass in our DFT code, once with HSE06 and twice with dielectric-dependent PBE0, 6 runs (102 atoms): 289 to 652 s each on 16 vCPUs (AMD EPYC, Intel Xeon).", "melt and quench of the insulator on the channel with PET-MAD, 10 runs (233 atoms): 970 to 1,464 s each on 16 vCPUs (AMD EPYC).", "r²SCAN relaxation of the stack in our DFT code, 10 runs (233 atoms): 379 to 1,025 s each on 16 vCPUs (AMD EPYC, Intel Xeon)."]}